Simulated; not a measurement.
{"formula": "Zr2CoAu", "space_group": "Amm2", "property": "magnetocrystalline anisotropy and orbital moments", "method": {"name": "r²SCAN with spin–orbit coupling, in the projected form, by second variation, summed by tetrahedra", "program": "dft", "known_error": "On 20 ferromagnetic metals in our tests, given their measured structures and orders, it had the measured easy direction for 16 and the anisotropy constant within a factor of two for 10, but another order can reverse its sign. r²SCAN has no unique form for spins that can tilt. On 60 random magnets with small cells, in the DFT code but with smearing, older PAW data and coarser k-meshes, the spin–orbit part in its multicollinear form, which we trust less, differed from the projected form's by a median of 21%, and had the other sign for 6. In the projected form, second variation came within 10% of self-consistent runs for 56 of the 58 of those that had both."}, "notes": ["In the calculated order, spins are parallel out to 3.36 Å, and opposed in all of the Co–Co pairs at 4.27 Å and in half at 5.44 Å. The real crystal's pattern can be another.", "With so heavy an element, second variation can be a third off a self-consistent result.", "The anisotropy is for 0 K, and includes the dipolar energy. We haven't tested the orbital moments against measurements.", "An element's sites are numbered as they come in the structure.", "The remaining notes are on the crystal's structure and ground state.", "r²SCAN puts the magnetic metals Cr, Fe and Co too low in energy beside many of their compounds, so one that has been made can seem unstable, most of all where that element is among its competing phases.", "r²SCAN can give a metal moments that are too large, or that the real one lacks, and can choose the wrong order."], "structure": {"cell": {"a": 4.27, "b": 3.362, "c": 10.347}, "sites": [["Zr", "2a", 0, 0, 0], ["Zr", "2b", 0.5, 0, 0.2918], ["Co", "2a", 0, 0, 0.7438], ["Au", "2b", 0.5, 0, 0.5686]], "relaxed_in": "r²SCAN", "starting_structure": "a calculated one from the Alexandria database"}, "values": {"anisotropy_constant_MJ_per_m3": 1.38, "anisotropy_energy_meV_per_magnetic_atom": 0.64, "easy_axis": "b", "hard_axis": "c", "direction_is_clear_of_the_k_point_error": true, "orbital_moments_μB": {"spins along b": {"Zr1": -0.005, "Co": 0.048}, "spins along a": {"Zr1": -0.012, "Co": 0.052}}}, "ground_state": {"method": "r²SCAN", "program": "dft", "energy_above_hull_meV_per_atom": 66, "magnetic_order": "antiferromagnetic"}, "notes_on_the_results": {"notes": ["Spin–orbit coupling is added to the collinear state by second variation. In r²SCAN the spin moments within atomic spheres are Zr1 ±0.14, Co ±1.28 μB.", "The easiest direction is b. Spins along a cost 0.64 meV per magnetic atom more, and along c, the hardest, 0.83. The barrier between the first two is K = 1.38 MJ/m³, to within about 0.05 from the k-points and how they are summed.", "In meV per magnetic atom, the energy along a less that along b is made of +0.63 from spin–orbit coupling in second variation with smearing, +0.01 from removing the smearing and +0.01 from the dipolar fields between the atoms (without a sample's shape). Half the change in each element's spin–orbit energy is Zr −0.02, Co +0.02, Au +0.71. That splits what two elements cause together equally between them, and would add up to the first part if second order were exact.", "Orbital moments are means over a site's atoms, projected on orthogonalised (Löwdin) atomic orbitals, in second variation, and positive where parallel to the atom's spin.", "The dipolar part is summed over the spin density of the run without spin–orbit coupling. It leaves out each atom's field on itself, taking an atom to be all the points that lie nearest to it.", "In its projected form, r²SCAN sees the spin density only along the direction that is being tested, so a tilt of the spins away from that direction has no exchange field.", "The finest k-mesh has 8,748 points. The directions' energies are summed on it by tetrahedra, which have no smearing but converge more slowly with the k-mesh. The density, the spin and orbital moments and the elements' shares have a Gaussian smearing of 0.1 eV. The PAW data and the cutoff, of 561 eV, are the defaults of the DFT code."]}, "run_times": {"this_property": ["r²SCAN single point (8 atoms, 324 k-points, spin-polarised): 2.0 min on 4 vCPUs (Intel Xeon).", "NumPy and SciPy, dipolar sum over the spin density: 8 s on 4 vCPUs (Intel Xeon).", "r²SCAN single point with force-theorem magnetic anisotropy, continued from the converged state, 2 runs (8 atoms, 324 k-points, spin-polarised): 16 min (2,592-point k-mesh for the non-self-consistent bands) and 36 min (8,748-point k-mesh for the non-self-consistent bands) on 4 vCPUs (Intel Xeon).", "Together these used 3.6 vCPU-hours."]}}